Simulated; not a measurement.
{"material": "ZrO2 with Gd on 6.25% of the cation sites and compensating vacancies on 1.56% of the O sites, as a (001) film at -1% biaxial strain", "series": ["Fluorite oxides with 2 Gd on cation sites and 1 anion vacancy, in a cell of 32 formula units, as a (001) film at -1% strain: the host changes", "ZrO2 with 2 X on cation sites and 1 anion vacancy, in a cell of 32 formula units, as a (001) film at -1% strain: the element X changes", "ZrO2 with 2 Gd on cation sites and 1 anion vacancy, in a cell of 32 formula units, as a (001) film: the strain changes"], "method": "Plane-wave PAW DFT in our DFT code, with static nuclei, in a neutral periodic cell of 32 formula units, Zr30Gd2O63. Structures were searched with the learned potential PET-MAD, which also proposed the steps, and relaxed on r²SCAN+rVV10's forces at the k-point (¼, ¼, ¼). Values in r²SCAN, PBEsol and LDA are each relaxed again in that functional, on its own lattice, and HSE06's are single points on the r²SCAN+rVV10 structures. Energies, gaps and charges are taken on four k-points that include Γ, after a search for lower electronic states, which also tries spin in the main method, and in the others if the gap is narrow. A gap is between the last filled and the first empty level there, a defect's included. The smooth cutoff is centred at 570 eV, or 510 eV in HSE06. The film is a bulk cell with no surfaces, whose plane is held at this strain from the same composition's stress-free polar phase (positive is tensile). It can stretch and shear out of that plane. The polar phase's long axis is a, its polar and spacer layers alternate along b, and its polar axis is c. Space groups are those of the pure oxides. The starting state was tested for a plateau by relaxing its atoms further, towards 0.001 eV/Å, and then its cell if they moved, and any fall of over 0.5 meV per formula unit was kept. The reversed states and any minimum on a route weren't tested so. The cations are in one fixed quasi-random arrangement. The 4f shell of Gd is held in the core. Coordinations are Hoppe's effective ones, with their weighted bond lengths. The dopants' and vacancies' sites aren't searched again in the reversed state, so it can differ in energy. Uniform reversal is a climbing elastic band on which the rows of anions along c are held in step, as is the ions' net shift along a and b. The atoms are otherwise free. A barrier is its top over the starting state. That top wasn't tested for a second unstable direction, so a lower way may lie beside it. The polarisation is half the charge that a reversal moves along c, by Berry phases. Those phases, and the images' and the reversed state's energies, are at (¼, ¼, ¼). The steepest slope is the field along c at which the band's own path would run downhill throughout. Nothing is relaxed in a field, so it only estimates the intrinsic coercive field. Real films switch by nuclei and moving walls, at lower fields. The free path holds no atoms, and its barrier depends on the cell's size. It was searched with PET-MAD, on which its way between the saddles rests. The other methods have only the saddle that is highest in the main one.", "known_errors": ["The checks against measurements give mean differences, for r²SCAN+rVV10 unless another method is named. Our marks were set beforehand. A value's is in brackets, and changes between compositions or stresses have to be within 50% of their size, with 80% going the right way.", "The polarisation by the tetragonal route, against spontaneous ones inferred from Y-doped HfO2 films: 12% off on 3 values (mark 20%). This met our marks.", "That polarisation, against √3 times the remanent one of (111) HfO2 films with Ce, Y or Zr: 2.1 times as large on 5 values (mark 20%); the changes are 46% off; 2 of 2 go the right way. This missed our marks. A remanent value counts only the part of a film that is polar and switches.", "The steepest slope of a uniform reversal's energy against its polarisation, on the route where it's least, against the coercive fields along c of (111) HfO2 films with Ce, Y or Zr: 7.7 times as large on 5 values (mark 50%). This missed our marks. Films switch by nuclei and moving walls.", "Barriers have no measured values. Other dopants weren't checked, nor the effects of vacancies or strain.", "VASP's r²SCAN+rVV10 differs by 4% on 22 barriers (of 74 meV per formula unit on average).", "In undoped crystals, on 24 barriers (of 106 meV per formula unit on average), the differences from the RPA are 5% for r²SCAN+rVV10, 7% for r²SCAN, 5% for PBEsol, 9% for LDA and 12% for HSE06.", "The free path is searched twice, the second time harder, and the lower sound one is kept. ", "Our DFT code warns that the Berry phases' mesh is coarse, but 2×2×4 k-points changed 15 polarisations by 0.3% at most.", "Another quasi-random arrangement of the dopants changed 48 uniform barriers by 11% on average, and 37 meV per formula unit at most."], "starting_state": {"r²SCAN+rVV10": {"a_b_c_A": [5.224, 5.037, 5.16], "angles_deg": [89.5, 89.6, 90.0], "volume_per_cation_site_A3": 33.94, "by_element": {"Gd": {"coordination": 6.9, "bond_A": 2.317, "bader_charge_e": 2.21}, "Zr": {"coordination": 6.6, "bond_A": 2.136, "bader_charge_e": 2.68}, "O": {"coordination": 3.4, "bond_A": 2.141, "bader_charge_e": -1.35}}, "mean_anion_shifts_from_fluorite_A": {"tetragonal_along_a": 0.321, "polar_along_c": 0.264, "antipolar_along_c": 0.254}, "mean_stress_in_the_plane_GPa": -4.5}, "gap_eV": {"r²SCAN+rVV10": 4.0, "HSE06": 5.09}}, "uniform_reversal": {"by the tetragonal structure": {"motion": "The threefold oxygens go back through their fluorite sites, and the same layers end polar.", "barrier_meV_per_formula_unit": {"r²SCAN+rVV10": 28.7, "r²SCAN": 29.2, "PBEsol": 27.5, "LDA": 23.5, "HSE06": 27.6}, "polarisation_uC_per_cm2": {"r²SCAN+rVV10": 50.1, "r²SCAN": 48.9, "PBEsol": 50.9, "LDA": 49.7}, "steepest_slope_as_a_field_there_and_back_MV_per_cm": {"r²SCAN+rVV10": [7.2, 5.3], "r²SCAN": [6.1, 4.7], "PBEsol": [6.8, 5.0], "LDA": [9.0, 7.3]}, "reversed_state's_energy_meV_per_formula_unit": {"r²SCAN+rVV10": 18.3, "r²SCAN": 17.6, "PBEsol": 16.6, "LDA": 17.8}, "r²SCAN+rVV10": {"tetragonal_minimum": "yes", "note": "A structure on the way lies below both polar states, so they're only metastable against it.", "anions'_mean_travel_against_the_cations_A": 0.53, "effective_charge_of_an_anion_over_that_travel_e": -2.03, "images": {"charge_switched_uC_per_cm2": [0.0, 6.2, 13.3, 22.4, 29.6, 38.6, 48.7, 60.1, 70.7, 81.4, 87.3, 93.8, 100.2], "energy_meV_per_formula_unit": [0.0, 3.7, 11.0, 15.7, 12.7, 3.1, -3.4, 5.7, 21.3, 28.5, 26.8, 21.6, 18.3], "largest_force_left_eV_per_A": 0.08}}, "top": {"r²SCAN+rVV10": {"a_b_c_A": [5.224, 5.037, 5.16], "angles_deg": [90.8, 90.2, 90.0], "volume_per_cation_site_A3": 33.94, "by_element": {"Gd": {"coordination": 7.2, "bond_A": 2.313, "bader_charge_e": 2.22}, "Zr": {"coordination": 6.4, "bond_A": 2.132, "bader_charge_e": 2.69}, "O": {"coordination": 3.3, "bond_A": 2.14, "bader_charge_e": -1.35}}, "mean_anion_shifts_from_fluorite_A": {"tetragonal_along_a": 0.285, "polar_along_c": -0.16, "antipolar_along_c": -0.133}, "mean_stress_in_the_plane_GPa": -4.7}, "gap_eV": {"r²SCAN+rVV10": 4.2, "HSE06": 5.29}}}, "with the layers changing roles": {"motion": "The spacer layers turn polar as the polar ones turn into spacers. Halfway is the Pbcn structure, or the tetragonal one where the antipolar shift vanishes.", "barrier_meV_per_formula_unit": {"r²SCAN+rVV10": 23.8, "r²SCAN": 24.0, "PBEsol": 23.1, "HSE06": 22.7}, "polarisation_uC_per_cm2": {"r²SCAN+rVV10": 50.2, "r²SCAN": 48.7, "PBEsol": 50.7, "LDA": 50.0}, "steepest_slope_as_a_field_there_and_back_MV_per_cm": {"r²SCAN+rVV10": [5.6, 4.9], "r²SCAN": [5.0, 5.0], "PBEsol": [5.3, 4.7], "LDA": [8.0, 5.6]}, "reversed_state's_energy_meV_per_formula_unit": {"r²SCAN+rVV10": 10.1, "r²SCAN": 9.3, "PBEsol": 10.6, "LDA": 12.7}, "antipolar_shift_near_halfway_A": {"r²SCAN+rVV10": 0.01, "r²SCAN": 0.01, "PBEsol": 0.0, "LDA": 0.01}, "r²SCAN+rVV10": {"anions'_mean_travel_against_the_cations_A": 0.533, "effective_charge_of_an_anion_over_that_travel_e": -2.03, "images": {"charge_switched_uC_per_cm2": [0.0, 11.2, 22.1, 32.3, 41.3, 47.7, 51.3, 54.3, 61.1, 70.3, 79.5, 90.6, 100.4], "energy_meV_per_formula_unit": [0.0, 8.2, 15.9, 12.6, 5.4, 2.3, 2.2, 3.4, 9.4, 19.7, 23.8, 17.8, 10.1], "largest_force_left_eV_per_A": 0.08}}, "top": {"r²SCAN+rVV10": {"a_b_c_A": [5.224, 5.037, 5.152], "angles_deg": [90.2, 90.2, 90.0], "volume_per_cation_site_A3": 33.89, "by_element": {"Gd": {"coordination": 7.5, "bond_A": 2.334, "bader_charge_e": 2.22}, "Zr": {"coordination": 6.4, "bond_A": 2.132, "bader_charge_e": 2.69}, "O": {"coordination": 3.3, "bond_A": 2.14, "bader_charge_e": -1.35}}, "mean_anion_shifts_from_fluorite_A": {"tetragonal_along_a": 0.28, "polar_along_c": -0.15, "antipolar_along_c": 0.132}, "mean_stress_in_the_plane_GPa": -4.8}, "gap_eV": {"r²SCAN+rVV10": 4.31, "HSE06": 5.42}}}, "across the cation planes": {"motion": "The threefold oxygens go on through a plane of cations, by the Pbcm structure. That moves charge the opposite way to the other two routes.", "barrier_meV_per_formula_unit": {"r²SCAN+rVV10": 143.4, "r²SCAN": 154.8, "PBEsol": 145.0, "LDA": 145.0, "HSE06": 175.0}, "polarisation_uC_per_cm2": {"r²SCAN+rVV10": 67.8, "r²SCAN": 68.4, "PBEsol": 67.6, "LDA": 70.7}, "steepest_slope_as_a_field_there_and_back_MV_per_cm": {"r²SCAN+rVV10": [16.2, 14.8], "r²SCAN": [17.1, 15.7], "PBEsol": [17.0, 16.0], "LDA": [17.4, 17.3]}, "reversed_state's_energy_meV_per_formula_unit": {"r²SCAN+rVV10": 17.0, "r²SCAN": 16.5, "PBEsol": 15.1, "LDA": 15.9}, "r²SCAN+rVV10": {"anions'_mean_travel_against_the_cations_A": 0.738, "effective_charge_of_an_anion_over_that_travel_e": -1.98, "images": {"charge_switched_uC_per_cm2": [0.0, 7.8, 17.7, 31.4, 49.8, 71.4, 88.7, 104.2, 117.6, 127.6, 135.5], "energy_meV_per_formula_unit": [0.0, 7.1, 34.6, 80.3, 126.5, 143.1, 128.7, 88.9, 47.6, 23.6, 17.0], "largest_force_left_eV_per_A": 0.06}}, "top": {"r²SCAN+rVV10": {"a_b_c_A": [5.224, 5.037, 5.074], "angles_deg": [90.0, 89.9, 90.0], "volume_per_cation_site_A3": 33.37, "by_element": {"Gd": {"coordination": 6.9, "bond_A": 2.318, "bader_charge_e": 2.2}, "Zr": {"coordination": 6.2, "bond_A": 2.124, "bader_charge_e": 2.67}, "O": {"coordination": 3.1, "bond_A": 2.12, "bader_charge_e": -1.34}}, "mean_anion_shifts_from_fluorite_A": {"tetragonal_along_a": 0.382, "polar_along_c": 0.641, "antipolar_along_c": 0.638}, "mean_stress_in_the_plane_GPa": -2.5}, "gap_eV": {"r²SCAN+rVV10": 3.53, "HSE06": 4.64}}}}, "easiest_uniform_route": {"r²SCAN+rVV10": "with the layers changing roles", "r²SCAN": "with the layers changing roles", "PBEsol": "with the layers changing roles", "HSE06": "with the layers changing roles"}, "lowest_free_path_found": {"search": "PET-MAD relaxed 14 paths, towards 3 reversed states. The one that was kept, by its r²SCAN+rVV10 top, began as the route with the layers changing roles, taken as a moving front. It has 2 high summits in PET-MAD, of which r²SCAN+rVV10 refined 1.", "barrier_meV_per_formula_unit": {"r²SCAN+rVV10": 18.9, "r²SCAN": 19.1, "PBEsol": 18.7, "LDA": 16.6, "HSE06": 17.7}, "r²SCAN+rVV10": {"barrier_eV_per_cell": 0.6, "barrier_over_the_lowest_uniform_one": 0.79, "rows_of_oxygen_at_the_top": {"under a fifth of the way": 0, "on their way": 6, "over four fifths of the way": 10}}, "top": {"r²SCAN+rVV10": {"a_b_c_A": [5.224, 5.037, 5.155], "volume_per_cation_site_A3": 33.91, "by_element": {"Gd": {"coordination": 7.4, "bond_A": 2.339, "bader_charge_e": 2.22}, "Zr": {"coordination": 6.5, "bond_A": 2.133, "bader_charge_e": 2.69}, "O": {"coordination": 3.3, "bond_A": 2.141, "bader_charge_e": -1.35}}, "mean_anion_shifts_from_fluorite_A": {"tetragonal_along_a": 0.289, "polar_along_c": -0.173, "antipolar_along_c": 0.159}, "mean_stress_in_the_plane_GPa": -4.6}, "gap_eV": {"r²SCAN+rVV10": 4.31, "HSE06": 5.43}}}, "changes": {"from": "ZrO2 with Gd on 6.25% of the cation sites and compensating vacancies on 1.56% of the O sites, as a (001) film at 0% biaxial strain", "the barrier to uniform reversal by the tetragonal structure, in meV per formula unit": {"r²SCAN+rVV10": 0.4, "r²SCAN": 1.5, "PBEsol": -0.8, "HSE06": 0.4, "methods_agree_on_the_sign": "too close to tell"}, "the barrier to uniform reversal with the layers changing roles, in meV per formula unit": {"r²SCAN+rVV10": 1.0, "r²SCAN": 1.2, "PBEsol": 0.0, "LDA": -0.1, "HSE06": 0.2, "methods_agree_on_the_sign": "too close to tell"}, "the barrier to uniform reversal across the cation planes, in meV per formula unit": {"r²SCAN+rVV10": -4.4, "r²SCAN": -5.8, "PBEsol": -5.8, "LDA": -3.0, "HSE06": -7.0, "methods_agree_on_the_sign": "yes"}, "the barrier on the lowest free path found, in meV per formula unit": {"r²SCAN+rVV10": 0.4, "r²SCAN": 0.6, "PBEsol": -0.3, "LDA": 0.5, "HSE06": -0.2, "methods_agree_on_the_sign": "too close to tell"}, "the polarisation that reverses by the tetragonal structure, in μC/cm²": {"r²SCAN+rVV10": 2.5, "r²SCAN": 2.9, "PBEsol": 2.3, "LDA": 0.2, "methods_agree_on_the_sign": "too close to tell"}, "the polarisation that reverses across the cation planes, in μC/cm²": {"r²SCAN+rVV10": 0.0, "r²SCAN": -0.4, "PBEsol": 0.0, "LDA": 2.3, "methods_agree_on_the_sign": "no"}}, "r²SCAN+rVV10_structure_at_the_top_with_the_layers_changing_roles": {"cell_A": [[10.448, 0.0, 0.0], [0.0, 10.074, 0.0], [-0.041, -0.032, 10.305]], "fractional_positions": {"Gd": "0.9981 0.0124 0.0265; 0.2425 0.5033 0.2676", "Zr": "0.0131 0.9957 0.5270; 0.0051 0.2526 0.2797; 0.9921 0.2611 0.7785; 0.0099 0.5073 0.0107; 0.0134 0.4941 0.5243; 0.9931 0.7491 0.2699; 0.9891 0.7619 0.7763; 0.2409 0.9955 0.2811; 0.2410 0.9979 0.7773; 0.2599 0.2558 0.0232; 0.2643 0.2562 0.5253; 0.2442 0.4988 0.7732; 0.2545 0.7653 0.0280; 0.2631 0.7571 0.5290; 0.5085 0.9935 0.0339; 0.5137 0.9947 0.5309; 0.4951 0.2545 0.2800; 0.4896 0.2604 0.7779; 0.5103 0.4937 0.0308; 0.5125 0.4941 0.5288; 0.4870 0.7539 0.2781; 0.4857 0.7575 0.7818; 0.7422 0.9886 0.2856; 0.7392 0.9876 0.7801; 0.7392 0.2344 0.0078; 0.7629 0.2506 0.5248; 0.7368 0.5072 0.2811; 0.7396 0.4953 0.7757; 0.7503 0.7490 0.0256; 0.7657 0.7562 0.5306", "O": "0.1634 0.1291 0.1373; 0.0872 0.1012 0.3727; 0.1791 0.0997 0.6127; 0.0988 0.1212 0.8646; 0.0917 0.3785 0.1436; 0.1401 0.3592 0.4057; 0.1113 0.3641 0.6528; 0.1435 0.3730 0.9003; 0.1376 0.6331 0.1161; 0.0786 0.6124 0.3782; 0.1738 0.6010 0.6135; 0.0845 0.6079 0.8584; 0.1101 0.8758 0.1600; 0.1468 0.8648 0.4046; 0.1103 0.8646 0.6527; 0.1375 0.8687 0.8984; 0.4201 0.1409 0.1266; 0.3383 0.1492 0.3713; 0.4254 0.1444 0.6256; 0.3424 0.1470 0.8754; 0.3710 0.3778 0.1403; 0.4003 0.3853 0.4010; 0.3623 0.3858 0.6487; 0.3913 0.3958 0.8937; 0.4010 0.6390 0.1234; 0.3424 0.6560 0.3801; 0.4226 0.6428 0.6269; 0.3281 0.6544 0.8692; 0.3583 0.8871 0.1515; 0.3964 0.8956 0.3996; 0.3626 0.8871 0.6527; 0.3886 0.8935 0.9020; 0.6700 0.0936 0.1271; 0.5907 0.1072 0.3782; 0.6756 0.1043 0.6266; 0.5970 0.1184 0.8869; 0.6281 0.3616 0.1462; 0.6476 0.3641 0.3996; 0.6108 0.3619 0.6487; 0.6355 0.3691 0.8950; 0.6487 0.6115 0.1291; 0.5845 0.6031 0.3715; 0.6733 0.6041 0.6213; 0.5860 0.6115 0.8775; 0.6040 0.8606 0.1509; 0.6430 0.8603 0.4027; 0.6114 0.8621 0.6534; 0.6347 0.8649 0.9026; 0.8969 0.1948 0.1264; 0.8421 0.1359 0.3803; 0.9280 0.1509 0.6228; 0.8455 0.1305 0.8742; 0.8934 0.3916 0.3775; 0.8598 0.3904 0.6456; 0.8829 0.3787 0.9101; 0.8893 0.6011 0.1396; 0.8304 0.6495 0.3755; 0.9227 0.6484 0.6207; 0.8402 0.6329 0.8811; 0.8518 0.8698 0.1538; 0.8975 0.8831 0.4006; 0.8619 0.8919 0.6509; 0.8784 0.8749 0.8987"}}, "run_times": ["tighter r²SCAN+rVV10 relaxations of the phases in our DFT code, 6 runs (95 atoms): 49 to 187 s each on 8 vCPUs (AMD EPYC, Intel Xeon).", "one route's r²SCAN+rVV10 relaxations and elastic bands in our DFT code, with starts and steps from PET-MAD, 3 runs (95 atoms): 963 to 1,534 s each on 8 vCPUs (AMD EPYC, Intel Xeon).", "a search for paths with PET-MAD, and its r²SCAN+rVV10 saddles in our DFT code, 2 runs (95 atoms): 821 to 1,856 s each on 16 vCPUs (Intel Xeon).", "r²SCAN+rVV10 single points in our DFT code, with a search for lower electronic states and Bader charges (95 atoms): 1,910 s on 8 vCPUs (Intel Xeon).", "the phases, bands and saddle relaxed again in r²SCAN, in our DFT code, with steps from PET-MAD (95 atoms): 2,297 s on 8 vCPUs (Intel Xeon).", "tighter r²SCAN relaxations of the phases in our DFT code (95 atoms): 319 s on 8 vCPUs (Intel Xeon).", "r²SCAN single points in our DFT code, with a search for lower electronic states (95 atoms): 670 s on 8 vCPUs (AMD EPYC).", "the phases, bands and saddle relaxed again in PBEsol, in our DFT code, with steps from PET-MAD (95 atoms): 2,031 s on 8 vCPUs (Intel Xeon).", "tighter PBEsol relaxations of the phases in our DFT code (95 atoms): 204 s on 8 vCPUs (Intel Xeon).", "PBEsol single points in our DFT code, with a search for lower electronic states (95 atoms): 598 s on 8 vCPUs (Intel Xeon).", "the phases, bands and saddle relaxed again in LDA, in our DFT code, with steps from PET-MAD (95 atoms): 1,743 s on 8 vCPUs (Intel Xeon).", "tighter LDA relaxations of the phases in our DFT code (95 atoms): 183 s on 8 vCPUs (Intel Xeon).", "LDA single points in our DFT code, with a search for lower electronic states (95 atoms): 645 s on 8 vCPUs (Intel Xeon).", "HSE06 single points in our DFT code, with a search for lower electronic states (95 atoms): 2,392 s on 16 vCPUs (Intel Xeon).", "r²SCAN+rVV10 single points in our DFT code, with a search for lower electronic states and Berry phases (95 atoms): 2,616 s on 8 vCPUs (Intel Xeon).", "r²SCAN single points in our DFT code, with a search for lower electronic states and Berry phases (95 atoms): 1,458 s on 8 vCPUs (AMD EPYC).", "PBEsol single points in our DFT code, with a search for lower electronic states and Berry phases (95 atoms): 1,394 s on 8 vCPUs (Intel Xeon).", "LDA single points in our DFT code, with a search for lower electronic states and Berry phases (95 atoms): 1,152 s on 8 vCPUs (AMD EPYC)."]}